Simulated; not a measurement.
{"material": "amorphous SiO₂/largely crystalline HfO₂ with an oxide layer of 75% Li and 25% Al", "family": "dipole layers between amorphous silica and largely crystalline hafnia", "design": {"dopant": "Al", "codopant": "Li", "share": 75}, "added_cations_1e14_per_cm2": {"Al": 1.81, "Li": 5.44}, "method": "Learned potentials made this structure. NEP89 quenched the two films, and PET-MAD relaxed them, and then, with every mass set to 25 u, melted the middle of the stack at 5000 K, held it at 3200 K for 4.5 ps, cooled it to 1400 K in 9 ps and then to 100 K, and relaxed it. r²SCAN at 500 eV (PAW, Γ point, dipole correction) then relaxed it for up to 12 steps, towards 0.12 eV/Å. Atoms tagged 0 stayed where the potentials put them, and those tagged 2 moved as one body. The undoped stacks' and crystalline oxides' values were calculated beforehand in the DFT code, with the same PAW files. A threshold shift is the vacuum step of a blank, which is the same stack with a layer of HfO₂, less this stack's.", "check_against_measurements": "This method missed its check: for six elements, differences between mean shifts were 0.32 V off, where 0.25 was allowed and predicting no change gives 0.44. That supports a large change's direction, and not its size. The other quantities are unchecked. Measured with Al alone, in other stacks: +40 mV for each 10¹⁴/cm² (Suarez-Segovia et al., IEEE Electron Device Letters), and +0.12 V for 0.56 nm of its oxide (Zheng et al., IEEE Transactions on Electron Devices, 2022). No measured shift was compared for Li.", "limits": "There is no silicon channel, gate metal or fixed charge, and the layer was put at the interface by hand. The potentials have no explicit long-range electrostatics. PET-MAD's energies favour large dipoles more than r²SCAN's do, so it probably exaggerates differences between layers. The slab's free faces can set its gap. The melt's height is fixed by an assumed volume for each oxide, which the added thickness mostly repeats.", "note": "This is one small glass. Its step scatters from glass to glass by 0.6 to 1.2 V, depending on the layer, so only the mean of many is a prediction. A state's shares are as the DFT code divides it among the atoms, and another division would give other shares.", "zero_of_the_shifts": "The blank only adds HfO₂ to HfO₂, which should shift nothing, yet its vacuum step lies 0.26 ± 0.05 V from that of the stack with no layer, for an unknown cause. So the zero of these shifts is unsure by about that much, and those from the blank were mostly more negative than the measured ones.", "threshold_shift_of_all_cells_V": {"mean": -0.633, "standard_error": 0.081, "cells": 126, "mean_from_the_stack_with_no_layer": -0.372}, "r2SCAN": {"vacuum_step_hafnia_less_silica_eV": -0.916, "slab_gap_eV": 4.524, "highest_filled_state_shares": {"Si": 0.0, "O": 0.95, "Hf": 0.05, "Li": 0.0, "Al": 0.0}, "lowest_empty_state_shares": {"Si": 0.0, "O": 0.4, "Hf": 0.6, "Li": 0.0, "Al": 0.0}, "threshold_shift_V": -0.611, "largest_force_left_eV_per_angstrom": 0.075, "dopants": {"Al": {"effective_coordination_number": 4.43, "oxygen_bond_angstrom": 1.821, "share_of_its_oxygens_on_Si": 0.56, "share_of_its_oxygens_on_Hf": 0.67}, "Li": {"effective_coordination_number": 3.09, "oxygen_bond_angstrom": 2.023, "share_of_its_oxygens_on_Si": 0.6, "share_of_its_oxygens_on_Hf": 0.65}}, "Si_O_Si_bridges": 41, "oxygens_on_one_Si": 14, "O_O_bonds": 0}, "structure_from_the_learned_potentials": {"cell_angstrom": [10.5, 10.5, 28.0], "elements": "Si Si O O Si O Si O Si Si O O O O O O Si O O Si O O Si O O O O O Si O O O O Si O O Si Si O O Si O Si Si O O Si Si O O O O O O Si O O O O O O O Si O O Si O Si Si O O Si O O O Hf Hf O Hf Hf O Hf Hf O O O O O O Hf O O O O O O O O O Hf Hf O O O Hf Hf O O O Hf O O O O Hf O Hf O O Hf Hf O Hf Hf Hf Hf O O O O O Hf O Hf O O O O O Hf O O O Hf O Li O Al Li Li O O Li Al Li Li O O", "tags": "10101111000111100010000110110000000110011110001110101001110001100001000111221222111212212211122122212112111212222121112212112121112222112121112211111111111111", "positions_angstrom": [[9.534, 5.35, 13.124], [3.743, 7.962, 6.332], [2.094, 8.514, 12.227], [6.683, 7.696, 8.227], [1.466, 9.03, 10.866], [1.55, 7.863, 9.76], [5.756, 9.157, 14.033], [2.671, 5.59, 9.389], [7.82, 4.75, 7.385], [2.595, 2.684, 7.661], [5.491, 1.182, 6.498], [2.128, 10.406, 10.34], [3.747, 2.342, 14.346], [5.664, 7.421, 17.034], [4.418, 8.322, 14.433], [7.615, 5.301, 8.903], [2.109, 6.927, 8.641], [10.08, 1.79, 8.497], [5.992, 6.929, 10.599], [6.416, 6.373, 9.111], [4.412, 10.348, 8.46], [3.906, 3.559, 7.98], [4.159, 0.345, 6.924], [6.886, 9.051, 15.181], [8.111, 8.21, 10.577], [9.396, 4.462, 7.221], [2.292, 2.022, 11.916], [4.298, 1.346, 10.555], [6.806, 7.455, 6.615], [1.114, 6.364, 7.509], [6.284, 1.548, 8.995], [2.072, 2.208, 9.097], [2.573, 7.153, 5.48], [4.028, 4.717, 9.101], [5.128, 5.672, 8.448], [10.419, 6.462, 13.942], [9.203, 9.023, 9.718], [6.64, 1.864, 7.429], [7.368, 5.939, 6.359], [5.556, 4.656, 14.33], [8.94, 3.141, 11.569], [9.687, 4.167, 14.315], [1.517, 0.134, 15.507], [9.496, 8.738, 6.687], [3.752, 9.564, 6.032], [1.523, 3.654, 6.988], [2.648, 1.428, 10.457], [9.221, 1.524, 9.836], [4.473, 4.192, 10.537], [0.493, 5.216, 5.292], [6.35, 8.415, 12.68], [6.892, 3.44, 7.152], [9.84, 4.514, 11.73], [9.544, 8.254, 8.248], [1.056, 6.641, 5.917], [10.368, 9.248, 10.809], [8.608, 0.044, 9.572], [7.957, 5.689, 13.116], [3.296, 7.754, 7.896], [2.926, 1.389, 6.771], [8.011, 1.134, 7.032], [0.417, 4.424, 16.787], [2.288, 2.318, 13.517], [10.473, 7.84, 5.734], [5.292, 7.533, 5.999], [9.605, 1.288, 7.004], [10.063, 10.273, 6.622], [5.281, 0.434, 9.658], [0.107, 3.94, 6.284], [7.954, 8.522, 6.145], [10.096, 2.412, 5.895], [6.595, 8.38, 11.094], [5.632, 0.739, 16.619], [0.647, 2.3, 19.046], [1.881, 4.059, 20.891], [8.6, 0.558, 22.273], [7.443, 4.089, 14.409], [4.599, 7.564, 20.698], [3.354, 0.56, 22.283], [6.014, 2.309, 21.172], [8.125, 7.977, 17.71], [2.661, 7.678, 13.956], [2.048, 5.91, 17.356], [9.851, 4.062, 20.687], [1.352, 9.14, 14.89], [9.85, 0.561, 20.691], [4.65, 2.313, 22.649], [5.536, 9.286, 18.899], [4.599, 0.564, 20.695], [0.767, 5.81, 21.173], [3.584, 6.045, 13.118], [7.782, 3.006, 12.666], [8.052, 0.243, 17.75], [9.848, 7.561, 20.688], [1.88, 7.562, 20.893], [7.833, 2.482, 15.55], [9.898, 2.312, 22.647], [7.458, 9.311, 22.697], [7.457, 5.806, 22.702], [6.69, 9.34, 17.138], [6.014, 9.31, 21.175], [6.313, 4.14, 17.175], [8.711, 5.626, 18.61], [2.207, 2.31, 22.708], [9.895, 7.469, 18.504], [9.978, 0.69, 18.411], [1.97, 3.884, 13.672], [2.208, 9.311, 22.707], [0.155, 9.322, 18.95], [3.352, 7.56, 22.285], [7.129, 0.56, 20.881], [4.6, 4.067, 20.697], [1.879, 0.56, 20.895], [2.728, 7.782, 17.678], [0.767, 2.31, 21.176], [5.605, 2.355, 18.941], [4.399, 7.51, 18.616], [3.377, 5.676, 18.891], [9.899, 9.306, 22.647], [8.603, 7.556, 22.274], [7.169, 6.053, 17.403], [7.456, 2.308, 22.696], [7.035, 2.126, 17.313], [10.056, 4.03, 18.58], [0.766, 9.309, 21.176], [3.576, 4.631, 14.666], [7.13, 4.06, 20.882], [2.428, 6.204, 15.382], [8.736, 2.568, 18.302], [3.502, 4.303, 16.788], [7.126, 7.558, 20.889], [3.352, 4.06, 22.284], [9.898, 5.807, 22.644], [8.602, 4.057, 22.272], [8.254, 5.527, 15.825], [0.088, 6.953, 16.666], [4.649, 5.811, 22.659], [1.258, 1.316, 14.31], [2.206, 5.811, 22.704], [4.712, 4.178, 18.481], [0.697, 5.853, 19.043], [5.856, 5.829, 19.065], [4.651, 9.312, 22.653], [6.012, 5.808, 21.18], [8.21, 2.827, 10.092], [5.887, 3.017, 10.773], [3.024, 0.324, 16.027], [4.46, 0.916, 15.232], [5.678, 6.16, 12.963], [9.959, 2.385, 15.079], [9.943, 1.816, 11.291], [0.351, 0.538, 16.603], [4.696, 0.589, 18.816], [10.069, 5.506, 15.6], [10.321, 8.111, 15.061], [3.123, 5.086, 11.564], [5.951, 9.734, 10.476], [5.266, 0.172, 13.872]]}, "structure_after_r2SCAN": {"cell_angstrom": [10.5, 10.5, 28.0], "elements": "Si Si O O Si O Si O Si Si O O O O O O Si O O Si O O Si O O O O O Si O O O O Si O O Si Si O O Si O Si Si O O Si Si O O O O O O Si O O O O O O O Si O O Si O Si Si O O Si O O O Hf Hf O Hf Hf O Hf Hf O O O O O O Hf O O O O O O O O O Hf Hf O O O Hf Hf O O O Hf O O O O Hf O Hf O O Hf Hf O Hf Hf Hf Hf O O O O O Hf O Hf O O O O O Hf O O O Hf O Li O Al Li Li O O Li Al Li Li O O", "tags": "10101111000111100010000110110000000110011110001110101001110001100001000111221222111212212211122122212112111212222121112212112121112222112121112211111111111111", "positions_angstrom": [[9.292, 5.436, 12.903], [3.743, 7.962, 6.332], [2.085, 8.705, 12.163], [6.683, 7.696, 8.227], [1.449, 9.066, 10.768], [1.506, 7.788, 9.796], [5.604, 9.232, 13.916], [2.658, 5.574, 9.354], [7.82, 4.75, 7.385], [2.595, 2.684, 7.661], [5.491, 1.182, 6.498], [2.155, 10.343, 10.092], [3.507, 2.399, 14.184], [5.443, 7.517, 16.816], [4.287, 8.393, 14.373], [7.615, 5.301, 8.903], [2.109, 6.927, 8.641], [10.08, 1.79, 8.497], [5.977, 6.939, 10.585], [6.416, 6.373, 9.111], [4.412, 10.348, 8.46], [3.906, 3.559, 7.98], [4.159, 0.345, 6.924], [6.76, 9.195, 15.036], [8.113, 8.22, 10.587], [9.396, 4.462, 7.221], [2.126, 1.844, 11.81], [4.277, 1.328, 10.566], [6.806, 7.455, 6.615], [1.114, 6.364, 7.509], [6.284, 1.548, 8.995], [2.072, 2.208, 9.097], [2.573, 7.153, 5.48], [4.028, 4.717, 9.101], [5.128, 5.672, 8.448], [10.168, 6.547, 13.717], [9.174, 9.045, 9.693], [6.64, 1.864, 7.429], [7.368, 5.939, 6.359], [5.286, 4.664, 14.026], [8.704, 3.232, 11.378], [9.441, 4.238, 14.08], [1.266, 0.217, 15.334], [9.496, 8.738, 6.687], [3.752, 9.564, 6.032], [1.523, 3.654, 6.988], [2.635, 1.352, 10.378], [9.158, 1.537, 9.794], [4.395, 4.231, 10.579], [0.493, 5.216, 5.292], [6.241, 8.454, 12.623], [6.892, 3.44, 7.152], [9.601, 4.604, 11.516], [9.544, 8.254, 8.248], [1.056, 6.641, 5.917], [10.361, 9.323, 10.743], [8.557, 0.049, 9.523], [7.714, 5.773, 12.898], [3.296, 7.754, 7.896], [2.926, 1.389, 6.771], [8.011, 1.134, 7.032], [0.177, 4.511, 16.549], [2.072, 2.345, 13.34], [10.473, 7.84, 5.734], [5.292, 7.533, 5.999], [9.605, 1.288, 7.004], [10.063, 10.273, 6.622], [5.286, 0.452, 9.646], [0.107, 3.94, 6.284], [7.954, 8.522, 6.145], [10.096, 2.412, 5.895], [6.582, 8.394, 11.068], [5.385, 0.818, 16.425], [0.384, 2.395, 18.81], [1.616, 4.152, 20.65], [8.335, 0.651, 22.031], [7.183, 4.208, 14.202], [4.334, 7.657, 20.456], [3.088, 0.653, 22.041], [5.749, 2.403, 20.931], [7.892, 8.068, 17.526], [2.527, 7.797, 13.863], [1.811, 5.979, 17.125], [9.586, 4.155, 20.445], [1.118, 9.224, 14.715], [9.585, 0.654, 20.449], [4.384, 2.406, 22.407], [5.272, 9.377, 18.683], [4.334, 0.657, 20.453], [0.502, 5.903, 20.931], [3.36, 6.168, 12.927], [7.43, 3.151, 12.367], [7.8, 0.354, 17.572], [9.583, 7.654, 20.446], [1.615, 7.655, 20.651], [7.58, 2.552, 15.277], [9.633, 2.406, 22.405], [7.193, 9.404, 22.455], [7.192, 5.899, 22.46], [6.474, 9.437, 16.977], [5.749, 9.403, 20.933], [6.065, 4.237, 16.903], [8.473, 5.716, 18.387], [1.942, 2.403, 22.466], [9.667, 7.565, 18.271], [9.721, 0.785, 18.206], [1.807, 3.932, 13.295], [1.943, 9.404, 22.466], [-0.084, 9.415, 18.724], [3.087, 7.653, 22.043], [6.864, 0.653, 20.64], [4.334, 4.161, 20.456], [1.614, 0.653, 20.653], [2.5, 7.851, 17.404], [0.502, 2.403, 20.935], [5.38, 2.456, 18.699], [4.156, 7.592, 18.374], [3.138, 5.755, 18.649], [9.634, 9.399, 22.406], [8.338, 7.65, 22.032], [6.942, 6.151, 17.192], [7.191, 2.401, 22.454], [6.796, 2.226, 17.058], [9.81, 4.123, 18.342], [0.501, 9.402, 20.934], [3.326, 4.702, 14.417], [6.865, 4.153, 20.641], [2.147, 6.244, 15.138], [8.493, 2.685, 18.02], [3.268, 4.386, 16.537], [6.861, 7.651, 20.647], [3.087, 4.153, 22.042], [9.633, 5.9, 22.402], [8.337, 4.15, 22.03], [8.014, 5.614, 15.6], [-0.161, 7.043, 16.43], [4.384, 5.904, 22.417], [1.0, 1.426, 14.168], [1.941, 5.904, 22.462], [4.473, 4.261, 18.228], [0.462, 5.94, 18.801], [5.61, 5.909, 18.817], [4.386, 9.406, 22.412], [5.747, 5.901, 20.938], [8.189, 2.876, 9.849], [5.609, 3.002, 11.26], [2.777, 0.406, 15.844], [4.221, 0.967, 15.046], [5.36, 6.089, 12.52], [9.664, 2.423, 14.831], [9.7, 1.864, 11.318], [0.084, 0.609, 16.404], [4.463, 0.69, 18.569], [9.833, 5.598, 15.368], [10.08, 8.191, 14.808], [2.811, 5.076, 11.452], [5.964, 9.744, 10.436], [5.055, 0.226, 13.696]]}, "run_times": ["melt and quench of 2 cells with the learned potential PET-MAD, 64 runs (158 atoms): 1,994 to 8,509 s each on 4 vCPUs (AMD EPYC, Intel Xeon).", "r²SCAN relaxation, 126 runs (158 atoms): 89 to 1,089 s each on 16 vCPUs (AMD EPYC, Intel Xeon).", "HSE06 single point, 4 runs (158 atoms): 384 to 628 s each on 16 vCPUs (AMD EPYC, Intel Xeon)."]}